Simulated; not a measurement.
{"formula": "Na5CaBr7", "space_group": "Cmcm", "property": "spin–orbit splittings at the band edges", "method": {"name": "r²SCAN with spin–orbit coupling", "program": "dft", "known_error": "In our tests on 11 semiconductors with no atom heavier than tellurium, r²SCAN's split-off energies were typically 5% under the measured ones (in Carrier and Wei, arXiv:cond-mat/0403409), while its gaps are usually too narrow, and its spin splittings have had only one test against measurement (Sakano et al., arXiv:1205.3005)."}, "notes": ["The bands, and so the gap, were made self-consistent with spin–orbit coupling, with no atom moved.", "The crystal has an inversion, which with time reversal keeps every level twofold, so no band's spins are split.", "Coordinates of k are in the reciprocal axes of the conventional cell.", "The remaining notes are on the crystal's structure and ground state.", "The gap of a halide in r²SCAN+rVV10 is typically 25 to 35% too narrow, by our tests."], "values": {"r²SCAN_gap_without_the_coupling_eV": 4.8, "r²SCAN_gap_with_the_coupling_eV": 4.68, "valence_top_at": "Γ", "conduction_bottom_at": "zone-boundary point k = (0, 1, 0)", "valence_spin_splitting_meV": 0, "valence_spin_splitting_coefficient_α_eV_Å": 0, "conduction_spin_splitting_meV": 0, "conduction_spin_splitting_coefficient_α_eV_Å": 0}, "structure": {"cell": {"a": 4.071, "b": 13.739, "c": 24.645}, "sites": [["Na", "4a", 0, 0, 0], ["Na", "8f", 0, 0.2776, 0.0709], ["Na", "8f", 0, 0.4573, 0.645], ["Ca", "4c", 0, 0.7917, 0.25], ["Br", "4c", 0, 0.4426, 0.25], ["Br", "8f", 0, 0.0909, 0.6105], ["Br", "8f", 0, 0.1913, 0.1787], ["Br", "8f", 0, 0.3635, 0.5375]], "relaxed_in": "r²SCAN+rVV10", "starting_structure": "a calculated one from the Alexandria database"}, "ground_state": {"method": "r²SCAN+rVV10", "program": "dft", "energy_above_hull_meV_per_atom": 16, "magnetic_order": "none"}, "notes_on_the_results": {"notes": ["Without the coupling, neither edge is a threefold level that lies clear of the other bands, so no split-off energy is given."]}, "run_times": {"this_property": ["r²SCAN single point (26 atoms, 20 k-points): 11 s on 4 vCPUs (Intel Xeon).", "r²SCAN single point (26 atoms, 54 k-points): 16 s on 16 vCPUs (Intel Xeon).", "r²SCAN single point with band energies, 2 runs (26 atoms, 20 k-points): 11 s (bands at 13 k-points) and 28 s (bands at 43 k-points) on 16 vCPUs (Intel Xeon).", "r²SCAN+SOC single point with band energies (26 atoms, 20 k-points, with a search for the band edges over many further k-points): 46 s on 16 vCPUs (Intel Xeon).", "Together these used 28 vCPU-minutes."]}}